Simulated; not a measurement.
{"material": "amorphous Si₈₇Al₁₃ oxynitride with 76% N", "nominal_atomic_percent": {"Al": 5.41, "N": 44.36, "O": 14.01, "Si": 36.22}, "how_its_cells_were_made": "The learned potential PET-MAD-S 1.6 cooled 6 melts of about 102 atoms (starting temperature 3700 to 4200 K) at 82 to 92 K/ps, with its pressure corrected to DFT's, to 45% of their starting temperature, and then to 300 K in a few ps. VASP, in r²SCAN+rVV10 without spin, then relaxed each glass's atoms and volume at 0 K. Springs kept the hot anions from pairing. So fast a quench leaves more disorder than a real glass has, and the composition may really crystallise or unmix.", "cell": "Number 3 of 6. One cell's values scatter about the glass's.", "atoms_in_the_cell": {"Al": 6, "N": 44, "O": 15, "Si": 36}, "structure": {"method": "A learned potential's quench, last relaxed in r²SCAN+rVV10 by our DFT code.", "cubic_cell_side_angstrom": 10.526, "positions_angstrom": {"Al": [[7.91, 10.42, 5.73], [9.76, 1.75, 7.08], [6.64, 9.98, 0.47], [2.92, 1.39, 9.86], [3.04, 5.82, 1.25], [7.41, 3.35, 8.29]], "N": [[1.5, 6.8, 1.19], [0.91, 1.53, 6.26], [8.55, 1.69, 5.66], [3.26, 0.74, 8.19], [1.69, 6.95, 6.17], [7.0, 3.49, 4.89], [8.25, 0.15, 7.64], [10.17, 8.09, 4.69], [2.71, 3.96, 1.29], [6.39, 0.79, 4.58], [3.63, 5.74, 7.7], [1.56, 2.85, 3.88], [6.56, 4.89, 7.98], [0.02, 8.99, 2.1], [4.9, 9.76, 6.22], [4.01, 6.56, 10.35], [5.55, 3.53, 0.98], [6.93, 0.95, 1.56], [0.48, 4.85, 10.09], [4.34, 9.76, 3.35], [7.79, 8.69, 0.95], [1.77, 2.85, 9.35], [1.57, 7.28, 8.93], [3.92, 1.31, 1.12], [3.33, 1.35, 4.87], [7.98, 3.81, 1.02], [0.86, 4.77, 7.26], [10.49, 2.32, 0.69], [9.8, 4.16, 5.0], [4.22, 6.9, 2.32], [6.58, 6.36, 0.71], [6.28, 2.01, 7.32], [0.17, 0.77, 8.45], [9.62, 7.23, 0.12], [8.81, 6.22, 6.7], [7.6, 8.63, 5.72], [10.02, 8.6, 7.42], [5.98, 7.06, 7.04], [9.36, 3.5, 7.84], [7.38, 2.09, 9.6], [8.76, 2.24, 3.07], [4.42, 3.45, 3.45], [9.65, 10.06, 10.19], [2.03, 9.5, 6.99]], "O": [[2.86, 4.21, 5.66], [5.13, 5.07, 5.5], [10.31, 4.28, 2.37], [1.68, 0.39, 0.02], [4.95, 7.63, 4.77], [1.21, 5.69, 3.94], [5.11, 9.07, 0.91], [6.48, 5.19, 3.03], [6.14, 10.29, 9.34], [7.68, 7.33, 8.98], [4.01, 8.43, 8.44], [0.75, 0.08, 4.01], [8.61, 10.18, 3.7], [2.19, 8.02, 3.61], [2.69, 9.28, 1.44]], "Si": [[5.07, 7.29, 0.89], [8.62, 3.03, 4.56], [1.57, 8.27, 1.94], [4.05, 8.04, 3.52], [6.89, 2.46, 0.62], [3.15, 3.08, 4.52], [3.33, 7.01, 8.9], [7.37, 6.37, 7.73], [4.65, 0.2, 4.76], [1.53, 1.32, 4.73], [1.12, 7.16, 4.63], [0.57, 3.89, 8.66], [6.65, 4.82, 1.44], [5.73, 4.36, 4.18], [7.62, 0.92, 3.1], [10.13, 9.51, 3.65], [0.61, 6.54, 10.28], [4.1, 2.98, 1.72], [0.22, 0.89, 10.23], [9.46, 8.82, 0.79], [9.09, 7.85, 6.11], [1.17, 8.09, 7.44], [6.79, 2.07, 5.77], [5.9, 8.3, 5.95], [6.91, 0.88, 8.48], [2.32, 5.38, 6.67], [9.55, 9.93, 8.45], [1.65, 0.61, 7.49], [5.22, 5.54, 7.06], [0.53, 4.22, 3.81], [3.97, 10.21, 1.71], [9.78, 4.76, 6.63], [7.89, 7.23, 0.06], [1.31, 3.53, 0.37], [3.69, 9.73, 7.52], [9.37, 3.13, 1.7]]}}, "density": {"method": "The volume that VASP's r²SCAN+rVV10 gave after the learned potential's quench.", "known_error": "It was 4% from the measured density (root mean square) in 45 oxide glasses and dense films.", "g_per_cm3": 2.89}, "thermal_conductivity": {"method": "Calculated by the harmonic theory of Allen and Feldman, in r²SCAN+rVV10 without spin, by our plane-wave PAW DFT code. That relaxed the cell's atoms again at its volume, to 0.003 eV/Å, and found its force constants by perturbation theory, at 500 eV and Γ. They were interpolated to 4×4×4 wavevectors, with the long-ranged forces of the Born charges. A mode's diffusivity sums its couplings to the others by the heat flux, and we gave that sum's delta function a Gaussian's standard deviation of 1.7 meV, which is four spacings of the lower half of the modes. The modes have Bose–Einstein statistics, and the structure is frozen at every temperature. Anharmonicity, the long free paths of sound waves, any electrons' heat and a film's interfaces are left out.", "known_error": "It usually reads low, and it failed its check on films. For about 55 bulk oxide glasses at room temperature, it gave a median 0.8 of the measured value, and 0.65 to 1.1 for eight in ten. About a quarter of those were measured as diffusivities, which we multiplied by our own heat capacities. For 19 oxide and nitride films the median was 0.8 too, but that range was 0.5 to 1.6, and it predicted the changes between one laboratory's films no better than assuming none. In–Zn and In–Ga–Zn oxides read 0.45 to 0.75, and no oxide of Hf or Zr could be checked. Other temperatures are nearly unchecked, and the cold values can be much lower still, as Si₃N₄'s was at 100 K.", "cautions": ["Some of these results are doubtful; see the notes after them."], "at_300_k_w_per_m_k": 1.31, "along_x_y_and_z_at_300_k_w_per_m_k": [1.34, 1.33, 1.26], "by_temperature_w_per_m_k": {"100 K": 0.483, "150 K": 0.78, "200 K": 1.01, "250 K": 1.18, "300 K": 1.31, "400 K": 1.49, "500 K": 1.59, "600 K": 1.66}, "notes_on_the_results": {"cautions": ["In this cell, halving or doubling the Gaussian changes the value at 100 K by 15%."]}}, "dielectric_response": {"method": "Perturbation theory in r²SCAN+rVV10 by our DFT code, on a shifted 2×2×2 mesh, with the ions' part from the harmonic modes at Γ. One soft mode can dominate that part in a cell.", "known_error": "These weren't themselves checked against measurements. In 356 oxide cells both constants were a median 2% above those of a method in VASP, whose static constant erred by about 25% against measured oxides. That one was 1.6 to 1.8 times too high for five of nine films with much La or Zr, and only 0.4 to 0.6 of the four highest measured constants, those of Nb₂O₅, SrTa₂O₆, LaLuO₃ and a bismuth borate.", "electronic_dielectric_constant": 3.58, "static_dielectric_constant": 7.21, "mean_born_charges_e": {"Al": 2.72, "N": -2.33, "O": -2.0, "Si": 3.22}}, "run_times": ["r²SCAN+rVV10 relaxation, perturbation theory with a field and Allen–Feldman sums in our DFT code (101 atoms): 337 s on 16 vCPUs (AMD EPYC)."]}